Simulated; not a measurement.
{"formula": "CuGaSe2", "space_group": "I-42d", "property": "the elastic constants, and the bulk, shear and Young's moduli", "method": {"name": "small strains, starting from the crystal as relaxed in revPBE", "program": "our DFT code", "run_in": "revPBE", "as_run": ["Our DFT code strained the relaxed crystal, in revPBE."], "in_general": "The cell is strained slightly along each independent direction, its atoms are relaxed, and the elastic constants are read from the stresses, in the ground state's own method and magnetic order. The moduli are Hill's means for a dense polycrystal at 0 K. They say how a perfect crystal gives at first, and nothing of when it yields or breaks. Our DFT code, VASP or ABINIT gives the forces and stresses, and our own scripts fit the constants to them. Outside our DFT code they also relax the atoms, and they correct VASP's stress for its cutoff."}, "notes": ["Our DFT code strained the relaxed crystal, in revPBE."], "structure": {"cell": {"a": 5.725, "c": 11.355}, "sites": [["Cu", "4a", 0, 0, 0], ["Ga", "4b", 0, 0, 0.5], ["Se", "8d", 0.245, 0.25, 0.125]], "relaxed_in": "revPBE", "starting_structure": "a measured one from the Crystallography Open Database"}, "values": {"bulk_modulus_in_GPa": 55, "shear_modulus_in_GPa": 28, "Young's_modulus_in_GPa": 71}, "notes_on_the_results": {"notes": ["Elastic constants in GPa (atoms relaxed under strains of about 2%, x along a and y in the plane of a and b): C₁₁ = 78.0, C₁₂ = 42.6, C₁₃ = 42.9, C₃₃ = 78.0, C₄₄ = 37.6, C₆₆ = 37.8.", "A polycrystal, by Hill's mean: bulk modulus 54.5 GPa, shear modulus 27.8 GPa, Young's modulus 71.2 GPa, Poisson's ratio 0.28."]}, "run_times": {"this_calculation": ["Our DFT code, revPBE relaxation in a fixed cell for the elastic constants, 4 runs (8 atoms, 12×12×12 k-mesh): from 71 s (5 steps) to 2.6 min (6 steps) on 16 vCPUs (AMD EPYC), summing to 7.9 min."]}}